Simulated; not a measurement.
{"formula": "Rh5ZnGa6", "space_group": "Immm", "property": "optical response and colour of a metal", "method": {"name": "r²SCAN", "program": "dft", "known_error": "In our tests on 21 metals, its reflectance near 633 nm missed the measured one by 4 percentage points in the median, but by 19 to 28 in copper, TiN and AuAl₂, and in an earlier test by 38 in VN."}, "notes": ["The spectrum is that of independent particles, without local fields or spin–orbit coupling. The free electrons' damping isn't calculated, but taken as 0.1 eV. The transitions between bands are smeared by 0.1 eV, and their lifetimes, which would smooth peaks and dips, are left out.", "A reflectance is a flat surface's at normal incidence, and the colour is that of its mirror reflection in daylight. They and ε are means over polarisations. The film is free-standing and has that mean ε, and the sunlight is AM1.5G. The sphere is far smaller than the wavelength, and a value for a range is a mean over photon energy. The dip is the lowest clear local minimum from 390 to 750 nm, and its place is only rough.", "The lowest plasmon is taken as the first energy at which ε₁ rises through zero with an ε₂ under 2, or under 5 if that zero is sharp. The strongest peak of energy loss can lie far higher. Over 8 eV ε₁ often grazes zero, so the plasmon can be many eV wide, and another zero could have counted. Its energy hasn't been tested against measurement."], "structure": {"cell": {"a": 4.076, "b": 7.023, "c": 11.658}, "sites": [["Rh", "2a", 0, 0, 0], ["Rh", "4i", 0, 0, 0.3627], ["Rh", "4j", 0.5, 0, 0.18], ["Zn", "2d", 0.5, 0, 0.5], ["Ga", "4h", 0, 0.28, 0.5], ["Ga", "8l", 0, 0.2323, 0.1726]], "relaxed_in": "r²SCAN", "starting_structure": "a calculated one from the Alexandria database"}, "values": {"unscreened_plasma_energy_of_free_electrons_eV": 4.63, "least_unscreened_plasma_energy_over_polarisations_eV": 3.14, "polarisation_of_plasmon_and_onset": "along b", "lowest_plasmon_eV": 16.88, "interband_onset_eV": null, "reflectance_percent": {"450 nm": 49, "550 nm": 46, "633 nm": 47, "650 nm": 48}, "permittivity_at_633_nm": {"ε1": 4.1, "ε2": 12}, "dip_in_reflectance": {"wavelength_nm": 580, "reflectance_percent": 45}, "interband_ε2": {"0.5 eV": 68, "0.75 eV": 32, "1 eV": 28, "1.25 eV": 18, "1.5 eV": 15, "2 eV": 12, "3 eV": 14, "5 eV": 9.3}, "colour_CIELAB": {"L*": 74, "a*": 0, "b*": -3, "C*": 3}, "sunlight_absorbed_by_an_opaque_piece_percent": 45, "daylight_through_a_10_nm_film_percent": 30, "width_of_hyperbolic_range_eV": 0.0, "absorption_of_a_small_sphere_in_water_um2_per_um3": {"400 to 700 nm": 15, "700 to 1350 nm": 6.4}, "mean_interband_ε2_from_800_to_2500_nm": 28}, "ground_state": {"method": "r²SCAN", "program": "dft", "energy_above_hull_meV_per_atom": 83, "magnetic_order": "none"}, "notes_on_the_results": {"notes": ["The free electrons' plasma energy is 4.63 eV (4.5 along a, 5.9 along b and 3.1 along c). The plasmon is given for light polarised along b, where the crystal conducts best. That polarisation's ε₁ first rises through zero at 3.60 eV, but with an ε₂ of 8.4 that is too damped to count as a plasmon. The lowest zero that is sharp, or has little loss, is the plasmon at 16.88 eV.", "Up to 8 eV, the mean ε₂ of the transitions between bands has local peaks of 16 at 2.7 eV and 12 at 5.7 eV. For light polarised along b, the ε₂ of the transitions between bands is already over 1 at 0.3 eV, the lowest energy that is looked at, so no onset is given. A clear window, in which it stays under 1 just above the plasmon, is looked for only where the plasmon lies under 5 eV.", "At 633 nm, by axis, ε is 5.1 + 11i along a, −6.1 + 11i along b and 13 + 14i along c. Depending on the polarisation, it reflects 39% along a, 58% along b and 43% along c, a contrast of 19 points.", "The absorption of a small sphere of it in water has no strong, clear peak between 0.5 and 5 eV, but rises to 34 μm² per μm³ by 5 eV. The sphere's plasmon needs ε₁ near −3.5 and a small ε₂.", "From 1.19 eV to 3.60 eV, ε₁ is negative for one polarisation and positive for another, and that is the widest of several such stretches. But to count as hyperbolic it has to be larger in size than ε₂ in both, and no such range is 0.05 eV wide. Within that stretch it comes nearest at 1.75 eV, where ε is 2.1 + 13i along a, −13 + 13i along b and 11 + 11i along c."]}, "run_times": {"this_property": ["r²SCAN single point with independent-particle optics (12 atoms, 432 k-points, 166 bands, k·p interpolation between the k-points): 2.5 min on 4 vCPUs (AMD EPYC)."]}}